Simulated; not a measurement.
{"formula": "CaNi4O6", "space_group": "Cmcm", "property": "relaxed structure and formation energy", "method": {"name": "r²SCAN+U (U = 2.4 eV on Ni)", "program": "dft", "known_error": "On oxides and halides with a U in our tests, it missed measured formation enthalpies by 0.03 eV per atom and volumes by 1% on average. Its competing phases and elements may have used any of our builds. Put on one zero, their energies agreed within 0.13 meV per atom in nine of ten, but about one magnetic run in fifty ended in another state."}, "notes": ["A learned potential took the relaxation's first steps, and DFT finished it. No distortion of lower symmetry was looked for, except any that an order of spins or orbitals brings, so the crystal may be unstable against one.", "The hull is built from a list of measured and predicted phases of these elements, in the same method. Most of those were relaxed by a learned potential and then loosely by DFT, which in a few left the potential's cell as it was.", "The energies of the metals with a U, and of O₂, F₂ and Cl₂, each have a shift that is fitted to measured formation enthalpies.", "The states at the Fermi level are averaged over about 0.1 eV.", "A label such as Ni1 counts that element's sites, in the structure's order.", "The formation energy is relative to fcc Ca, Ni's fitted energy and O₂'s fitted energy.", "r²SCAN+U can choose the wrong magnetic order, or give one to a crystal that really has none."], "caution": "Some of these results are doubtful; see the notes after them.", "values": {"formation_energy_eV_per_atom": -1.466, "energy_above_hull_meV_per_atom": 54, "band_gap_eV": 0.0, "states_at_fermi_level_per_eV_per_atom": 0.35, "unenhanced_sommerfeld_coefficient_mJ_per_K2_per_mol_of_atoms": 0.83, "density_g_per_cm3": 5.69, "volume_Å3_per_atom": 9.83, "magnetic_order": "ferromagnetic", "kind_of_order_is_decided_in_this_method": true, "net_moment_μB_per_formula_unit": 6.0, "dimensions_of_bonding": 3, "is_polar": false, "nearest_neighbours_Å": {"Ni–O": 1.88, "Ca–O": 2.25}, "neighbours": {"Ca": "8 O (2 at 2.25, 4 at 2.37 and 2 at 2.77 Å) [1 more O at 3.18 Å]", "Ni1 and Ni2": "6 O at 1.88 to 2.16 Å [NiO₆ octahedron, uneven bonds, angles 83 to 98°]", "O1": "6 Ni (4 at 2.11 and 2 at 2.12 Å)", "O2": "2 Ni at 1.91 Å (133° apart) and 2 Ca at 2.25 Å", "O3": "5 Ni (1 at 1.96, 2 at 2.08 and 2 at 2.16 Å) and 1 Ca at 2.77 Å", "O4": "3 Ni (1 at 1.88 and 2 at 2.00 Å) and 2 Ca at 2.37 Å"}, "shortest_distances_of_other_pairs_Å": {"Ni–Ni": 2.92, "Ca–Ni": 2.99, "Ca–Ca": 3.01}, "lowest_mixture_of_other_formulas": [{"formula": "Ni7O8", "space_group": "Fm-3m", "share_of_atoms": 0.682, "formation_energy_eV_per_atom": -1.166, "structure_is_from": "our own calculations"}, {"formula": "Ca3Ni2O6", "space_group": "R-3c", "share_of_atoms": 0.25, "formation_energy_eV_per_atom": -2.285, "structure_is_by_analogy": true}, {"formula": "CaO2", "space_group": "C2/c", "share_of_atoms": 0.068, "formation_energy_eV_per_atom": -2.259, "structure_is_from": "OQMD"}], "energy_above_that_mixture_meV_per_atom": 54}, "structure": {"cell": {"a": 3.013, "b": 9.725, "c": 14.766}, "sites": [["Ca", "4c", 0, 0.161, 0.25], ["Ni", "8f", 0, 0.0885, 0.6315], ["Ni", "8f", 0, 0.3621, 0.5418], ["O", "4a", 0, 0, 0], ["O", "4c", 0, 0.8335, 0.25], ["O", "8f", 0, 0.2748, 0.0782], ["O", "8f", 0, 0.4569, 0.653]], "relaxed_in": "r²SCAN+U (U = 2.4 eV on Ni)", "before_relaxation": {"source": "a calculated one from the Materials Project", "space_group": "Cmcm", "cell": {"a": 3.023, "b": 9.802, "c": 15.091}, "sites": [["Ca", "4c", 0, 0.1558, 0.25], ["Ni", "8f", 0, 0.0907, 0.6308], ["Ni", "8f", 0, 0.3632, 0.5418], ["O", "4a", 0, 0, 0], ["O", "4c", 0, 0.8304, 0.25], ["O", "8f", 0, 0.2761, 0.0769], ["O", "8f", 0, 0.4572, 0.6526]]}}, "notes_on_the_results": {"notes": ["Through its 8 O, Ca shares faces with 2 Ca, edges with 10 Ni, and corners with 6 Ni. Through its 6 O, Ni1 shares edges with 3 Ca and 7 Ni, and corners with 2 Ca and 4 Ni (Ni–O–Ni 133 to 180°). Through its 6 O, Ni2 shares edges with 2 Ca and 10 Ni, and corners with 1 Ca and 4 Ni (Ni–O–Ni 174 to 180°).", "No other structure of this formula was found to lie lower.", "Occupations of the d shells' natural orbitals, out of 1 for each spin, with U = 2.4 eV on Ni: Ni1, majority 1.00 × 2, 0.99, 0.98, 0.90 and minority 1.00 × 3, 0.20, 0.17; Ni2, majority 1.00 × 3, 0.98, 0.86 and minority 1.00 × 3, 0.24, 0.15.", "The electrons with a U may settle in several states, and this is the lowest that a search found in this cell.", "The crystal comes out as a metal with its U, which suits insulators: a U favours moments, and an order of charges or orbitals that would open a gap can be missed."]}, "run_times": {"relaxation_and_ground_state": ["The learned potential PET-OMat, first guess at the structure, which DFT may not use (22 atoms): 9 s on 4 vCPUs (Intel Xeon).", "r²SCAN+U single point, 19 runs: from 11 s (22 atoms, 24 k-points, spin-polarised, light settings) to 74 s (22 atoms, 80 k-points, spin-polarised, light settings) on 4 vCPUs, summing to 12 min.", "r²SCAN+U single point, 14 runs (spin-polarised): from 8 s (22 atoms, 80 k-points, light settings) to 4.0 min (44 atoms, 240 k-points) on 16 vCPUs, summing to 13 min.", "r²SCAN+U single point, 3 runs (44 atoms, 48 k-points, spin-polarised, light settings): 4 s each on one H100 GPU, summing to 11 s.", "r²SCAN+U search for the lowest filling of the orbitals, 2 runs (22 atoms, 15 k-points, spin-polarised, light settings): 25 to 27 s each on 4 vCPUs (Intel Xeon).", "r²SCAN+U relaxation, 4 runs (spin-polarised): from 92 s (44 atoms, 96 k-points, 7 steps) to 2.3 min (44 atoms, 240 k-points, 6 steps) on 16 vCPUs, summing to 7.1 min.", "r²SCAN+U single point with band energies (22 atoms, 480 k-points, bands at 231 k-points, spin-polarised): 61 s on 16 vCPUs (Intel Xeon).", "r²SCAN+U single point with band energies (22 atoms, 480 k-points, bands at 4 k-points, spin-polarised): 4 s on one H100 GPU.", "Together these used 6.5 vCPU-hours and 15 s of an H100."]}}